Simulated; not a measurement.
{"formula": "HgAlSeBr", "space_group": "P3m1", "property": "relaxed structure and formation energy", "method": {"name": "r²SCAN+rVV10", "program": "our DFT code", "known_error": "On layered crystals in our tests, it missed measured formation enthalpies by 0.08 eV per atom and volumes by 1.9% on average. Its competing phases and elements may have used any of our builds. Put on one zero, their energies agreed within 0.13 meV per atom in nine of ten, but about one magnetic run in fifty ended in another state."}, "notes": ["A learned potential took the relaxation's first steps, and DFT finished it. No distortion of lower symmetry was looked for, except any that an order of spins or orbitals brings, so the crystal may be unstable against one.", "The values with spin–orbit coupling rest on a further run, with no atom moved. All the others leave it out. In our tests on six compounds, our DFT code and VASP differed by 0.01 eV per atom on average in the coupling's effect on the formation energy.", "The hull is built from a list of measured and predicted phases of these elements, in the same method. Most of those were relaxed by a learned potential and then loosely by DFT, which in a few left the potential's cell as it was.", "Our list of phases has no other structure of this formula, so none was compared.", "The gap in r²SCAN+rVV10 is typically 20 to 30% too narrow, by our tests."], "caution": "Some of these results are doubtful; see the notes after them.", "values": {"formation_energy_eV_per_atom": -0.774, "energy_above_hull_meV_per_atom": 73, "cohesive_energy_eV_per_atom": 2.94, "band_gap_eV": 2.09, "gap_is_direct": false, "least_direct_gap_eV": 2.54, "density_g_per_cm3": 5.53, "volume_Å3_per_atom": 29.03, "magnetic_order": "none", "formation_energy_with_spin_orbit_eV_per_atom": -0.751, "band_gap_with_spin_orbit_eV": 2.03, "least_direct_gap_with_spin_orbit_eV": 2.51, "dimensions_of_bonding": 2, "is_polar": true, "nearest_neighbours_Å": {"Al–Br": 2.24, "Al–Se": 2.43, "Hg–Br": 3.68}, "neighbours": {"Hg": "3 Br at 3.68 Å [HgBr₃, with angles of 62°]", "Al": "1 Br at 2.24 Å and 3 Se at 2.43 Å [AlBrSe₃ tetrahedron, angles 102 to 117°]", "Se": "3 Al at 2.43 Å", "Br": "1 Al at 2.24 Å and 3 Hg at 3.68 Å"}, "shortest_distances_of_other_pairs_Å": {"Hg–Hg": 3.77, "Al–Al": 3.77, "Hg–Se": 3.82}, "lowest_mixture_of_other_formulas": [{"formula": "AlSeBr", "space_group": "Pnma", "share_of_atoms": 0.75, "formation_energy_eV_per_atom": -1.13, "structure_is_from": "our own calculations"}, {"formula": "Hg", "share_of_atoms": 0.25}], "energy_above_that_mixture_meV_per_atom": 73}, "structure": {"cell": {"a": 3.77, "c": 9.434}, "sites": [["Hg", "1a", 0, 0, 0], ["Al", "1b", "1/3", "2/3", 0.4476], ["Se", "1c", "2/3", "1/3", 0.3322], ["Br", "1b", "1/3", "2/3", 0.6849]], "relaxed_in": "r²SCAN+rVV10", "before_relaxation": {"source": "a calculated one from the Alexandria database", "space_group": "Cm", "cell": {"a": 6.648, "b": 3.838, "c": 11.055, "beta": 100.77}, "sites": [["Hg", "2a", 0, 0, 0], ["Al", "2a", 0.1977, 0, 0.5658], ["Se", "2a", 0.5624, 0, 0.6669], ["Br", "2a", 0.1335, 0, 0.3588]]}}, "notes_on_the_results": {"notes": ["The crystal's relaxation moved far from the starting structure.", "The crystal's relaxation began in space group Cm with 4 atoms in the primitive cell, and ended within 0.03 Å of the higher symmetry of space group P3m1.", "Through its 3 Br, Hg shares corners with 6 Hg (Hg–Br–Hg 62°) and 3 Al. Through its 3 Se and 1 Br, Al shares corners with 3 Hg and 6 Al (Al–Se–Al 102°).", "The strongest bonds, judged by their lengths, form layers, and the shortest contact between those is Hg–Se at 3.82 Å.", "The formation energy is relative to solid Hg, fcc Al, trigonal Se and solid Br₂.", "No moments survive from a start with parallel spins.", "The band gap is indirect, from a point near k = (0.33, 0.34, 0.5) to L. The least direct gap lies at M. Here k is in the reciprocal axes of the conventional cell."]}, "run_times": {"relaxation_and_ground_state": ["The learned potential PET-MAD, first guess at the structure, which DFT may not use (4 atoms): 13 s on 4 vCPUs (AMD EPYC).", "Our DFT code, r²SCAN+rVV10 single point, 2 runs (4 atoms): 8 s (60 k-points) and 14 s (72 k-points, spin-polarised) on 4 vCPUs (Intel Xeon).", "Our DFT code, r²SCAN+rVV10 relaxation, 2 runs (4 atoms, 72 k-points): 27 s (9 steps) and 27 s (5 steps) on 4 vCPUs (Intel Xeon).", "Our DFT code, r²SCAN+rVV10 relaxation (4 atoms, 336 k-points, 6 steps): 31 s on 16 vCPUs (Intel Xeon).", "Our DFT code, r²SCAN+rVV10 single point with band energies, 3 runs (4 atoms, 72 k-points): from 14 s (bands at 41 k-points) to 19 s (bands at 93 k-points) on 4 vCPUs (Intel Xeon), summing to 52 s.", "Our DFT code, r²SCAN+rVV10+SOC single point with band energies (4 atoms, 60 k-points, bands at 10 k-points): 17 s on 4 vCPUs (Intel Xeon).", "Together these used 19 vCPU-minutes."]}}